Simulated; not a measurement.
{"formula": "Ni3Si", "space_group": "Pm-3m", "property": "relaxed structure and ground state", "method": {"name": "PBEsol", "program": "dft", "in_general": "The crystal is relaxed with density functional theory in a plane-wave PAW code, using PBEsol, a GGA functional, with spin. DFT starts from a learned potential's guess (PET-MAD or PET-OMat) where that lies near the starting structure, and from the starting structure too where the guess goes far. A few collinear magnetic orders are tried wherever a moment survives, and the relaxation keeps the starting symmetry unless such an order lowers it. All this is at 0 K, for perfectly ordered crystals, without zero-point energy, spin–orbit coupling, a Hubbard U or long-range dispersion forces."}, "values": {"volume_Å3_per_atom": 10.36, "density_g_per_cm3": 8.18, "formation_energy_eV_per_atom": -0.529, "band_gap_eV": 0.0, "magnetic_order": "none"}, "structure": {"cell": {"a": 3.461}, "sites": [["Ni", "3c", 0, 0.5, 0.5], ["Si", "1a", 0, 0, 0]], "relaxed_in": "PBEsol", "starting_structure": "a calculated one from the Materials Project", "before_relaxation": {"space_group": "Pm-3m", "cell": {"a": 3.464}, "sites": [["Ni", "3c", 0, 0.5, 0.5], ["Si", "1a", 0, 0, 0]]}}, "notes_on_the_results": {"notes": ["Relaxed Ni₃Si: space group Pm-3m, 4 atoms in the primitive cell, 10.36 Å³ per atom, 8.18 g/cm³", "Neighbours: Ni has 8 Ni at 2.45 Å and 4 Si at 2.45 Å [cuboctahedron]. Si has 12 Ni at 2.45 Å [cuboctahedron]. The shortest Si–Si distance is 3.46 Å.", "Formation energy: −0.529 eV per atom, from ferromagnetic fcc Ni (space group Fm-3m) and Si (space group Fd-3m).", "Magnetism: no moments. No lower state came from starting with parallel spins.", "Band gap (PBEsol): none, so it is a metal. The density of states at the Fermi level, averaged over about 0.1 eV, is 0.49 per eV per atom."]}, "run_times": {"this_calculation": ["PBEsol single point, 4 runs (4 atoms): from 1 s (686 k-points, light settings) to 5 s (686 k-points, spin-polarised, light settings) on 4 vCPUs, summing to 10 s.", "PBEsol relaxation, 2 runs (4 atoms): 7 s (864 k-points, 5 steps) and 10 s (5,324 k-points, 3 steps) on 4 vCPUs.", "PBEsol single point with band energies (4 atoms, 11×11×11 k-mesh, bands at 190 k-points): 3 s on 4 vCPUs (AMD EPYC).", "Together these used 2.0 vCPU-minutes."]}}